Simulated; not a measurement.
{"formula": "TbP", "space_group": "Fm-3m", "property": "plasma frequency and Fermi velocity", "method": {"name": "r²SCAN", "program": "Our DFT code and BoltzTraP2 26.3.1", "known_error": "In our tests on 28 metals, its plasma frequencies missed the measured ones by 13% in the median and were mostly too high, most of all in the magnets Fe and FeSn, at 1.7 and 2.6 times the measured."}, "notes": ["BoltzTraP2 interpolated the bands from 145 irreducible k-points. The sums over the Fermi surface are at 300 K, without spin–orbit coupling. The plasma frequency is Drude's, unscreened. All electrons are taken to have one mean free path λ, which isn't calculated. Correlations that make electrons heavier are left out.", "The remaining notes are on the crystal's structure and ground state.", "Tb is calculated as trivalent, with its 4f electrons held in the core, so their moment and levels are left out. Its PAW file is pslibrary's, regenerated with an added f projector that was set by agreement with VASP."], "values": {"plasma_frequency_eV": 2.02, "rms_fermi_velocity_1e5_m_per_s": 6.65, "resistivity_times_mean_free_path_1e-16_ohm_m2": 82.1}, "structure": {"cell": {"a": 5.698}, "sites": [["Tb", "4a", 0, 0, 0], ["P", "4b", 0.5, 0.5, 0.5]], "relaxed_in": "r²SCAN", "starting_structure": "a measured one from the Crystallography Open Database"}, "ground_state": {"method": "r²SCAN", "program": "our DFT code", "energy_above_hull_meV_per_atom": 0, "magnetic_order_without_4f_moments": "none"}, "run_times": {"this_property": ["Our DFT code, r²SCAN single point with band energies, 3 runs (2 atoms, 1,024 k-points): from 3 s (bands at 72 k-points) to 7 s (bands at 320 k-points) on 4 vCPUs (AMD EPYC), summing to 14 s.", "BoltzTraP2, band interpolation and Boltzmann transport, 2 runs (2 atoms, 4 bands): 8 s (145 irreducible k-points) and 9 s (72 irreducible k-points) on 4 vCPUs (Intel Xeon).", "Together these used 2.1 vCPU-minutes."]}}